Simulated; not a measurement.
{"formula": "GeSe2", "space_group": "I-42d", "property": "surface energy and band edges", "of": {"face": "(1 1 2)", "terminations": ["1.5 Se (out of 2 Se), with Ge at 0.78 Å beneath it as cut", "0.5 Se (out of 2 Se), with Ge at 2.33 Å beneath it as cut"]}, "method": {"name": "r²SCAN+rVV10 on a slab, with HSE06 for the band edges that are marked so", "program": "dft", "known_error": "In our tests on ten faces, ionisation energies were on average 0.4 eV off in HSE06 and 0.8 in r²SCAN, and up to 1.1 and 1.7 too low (MgO), and seven faces' affinities 0.3 and 0.4 eV off on average, and up to 0.9 and 1.2; the surface energy is untested."}, "notes": ["The band edges are the crystal's own, and leave out the face's states in the gap, which either side may hold.", "The cut shares one plane's atoms unevenly between the two sides, and a face that ends in a whole plane can have very different values.", "The cut breaks 3.9 Ge–Se (2.37 Å) bonds per nm², for the two new faces together.", "The slab's two sides differ, so its energy and stress are their means, and any pair of numbers is in the order of the terminations.", "The slab is bare and stoichiometric. A learned potential (PET-OMat) chose its cut and starting positions, from which r²SCAN+rVV10 relaxed it, with its middle held. A reconstruction may have been missed.", "The remaining notes are on the crystal's structure and ground state.", "The gap in r²SCAN+rVV10 is typically 20 to 30% too narrow, by our tests."], "caution": "Some of these results are doubtful; see the notes after them.", "values": {"mean_surface_energy_J_per_m2": 0.56, "ionisation_energy_eV": [6.16, 5.73], "electron_affinity_eV": [4.36, 3.93], "ionisation_energy_hse06_eV": [6.46, 6.01], "electron_affinity_hse06_eV": [4.09, 3.64], "filled_surface_states_above_valence_top_eV": 0.23, "empty_surface_states_below_conduction_bottom_eV": 0.21, "mean_tensile_surface_stress_averaged_over_directions_N_per_m": 0.0, "outer_atoms_move_out_from_slab_middle_A": [{"Se": {"least": -0.19, "greatest": 0.73}}, {"Se": -0.2}]}, "structure": {"cell": {"a": 5.798, "c": 9.629}, "sites": [["Ge", "4a", 0, 0, 0], ["Se", "8d", 0.2474, 0.25, 0.125]], "relaxed_in": "r²SCAN+rVV10", "starting_structure": "a calculated one from the Materials Project", "slab": {"atoms": 84, "thickness_A": 21.8, "surface_cell": {"a": 8.2, "b": 12.65, "gamma": 90.0}}}, "ground_state": {"method": "r²SCAN+rVV10", "program": "dft", "energy_above_hull_meV_per_atom": 0, "magnetic_order": "none"}, "notes_on_the_results": {"notes": ["Relaxing forms new Se–Se bonds of 2.34 Å.", "It moves Ge atoms by up to 1.5 Å, so the values are of a face that has rearranged, and may no longer end as it was cut.", "Another cut of this face, which the learned potential puts about as low or lower, wasn't calculated to the end or failed a check."]}, "run_times": {"this_property": ["The learned potential PET-OMat, first guess at the structure, which DFT may not use (6 atoms): 12 s on 4 vCPUs (Intel Xeon).", "The learned potential PET-OMat, screening and relaxations of candidate slabs, 3 runs (at most 128 atoms): from 59 s (1 face) to 6.8 min (13 faces) on 16 vCPUs (AMD EPYC), summing to 9.1 min.", "r²SCAN+rVV10 single point, 13 runs: from 36 s (12 atoms, 735 k-points) to 6.1 min (84 atoms, 6 k-points, cell with vacuum) on 16 vCPUs, summing to 32 min.", "r²SCAN+rVV10 single point, 5 runs: from 9 s (12 atoms, 54 k-points) to 45 s (6 atoms, 1,323 k-points) on 4 vCPUs (AMD EPYC), summing to 1.8 min.", "r²SCAN+rVV10 single point (84 atoms, 35 k-points, cell with vacuum): 14 min on 32 vCPUs (AMD EPYC).", "r²SCAN+rVV10 relaxation in a fixed cell, 6 runs (cell with vacuum): from 4.7 min (36 atoms, 6 k-points, 9 steps) to 20 min (84 atoms, 4 k-points, 6 steps) on 16 vCPUs (AMD EPYC), summing to 64 min.", "r²SCAN+rVV10 single point with band energies, 3 runs (cell with vacuum): from 6.0 min (60 atoms, 8 k-points, bands at 18 k-points) to 24 min (84 atoms, 6 k-points, bands at 17 k-points) on 16 vCPUs, summing to 47 min.", "r²SCAN+rVV10 single point with band energies (6 atoms, 75 k-points, bands at 1 k-point): 6 s on 4 vCPUs (AMD EPYC).", "HSE06 single point with band energies (6 atoms, 75 k-points, bands at 7 k-points): 38 s on 16 vCPUs (AMD EPYC).", "HSE06 single point, 2 runs (cell with vacuum): 29 min (60 atoms, 2 k-points) and 4.3 h (36 atoms, 6 k-points) on 16 vCPUs.", "HSE06 single point (48 atoms, 4 k-points, cell with vacuum): 12 min on 32 vCPUs (AMD EPYC).", "Together these used 131 vCPU-hours.", "These runs were for 4 cuts of its faces together."]}}